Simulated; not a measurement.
{"formula": "LaRhPdIn", "space_group": "P-6m2", "property": "relaxed structure and formation energy", "method": {"name": "r²SCAN", "program": "dft", "known_error": "On alloys and other crystals with few anions or none in our tests, it missed measured formation enthalpies by 0.05 eV per atom and volumes by 1.5% on average. Its competing phases and elements may have used any of our builds. Put on one zero, their energies agreed within 0.13 meV per atom in nine of ten, but about one magnetic run in fifty ended in another state."}, "notes": ["A learned potential took the relaxation's first steps, and DFT finished it. No distortion of lower symmetry was looked for, except any that an order of spins or orbitals brings, so the crystal may be unstable against one.", "The hull is built from a list of measured and predicted phases of these elements, in the same method. Most of those were relaxed by a learned potential and then loosely by DFT, which in a few left the potential's cell as it was.", "In our tests the cohesive energies of 22 transition metals missed by 0.4 eV per atom on average, and a compound carries its elements' errors in proportion.", "The states at the Fermi level are averaged over about 0.1 eV.", "A label such as La1 counts that element's sites, in the structure's order.", "Our list of phases has no other structure of this formula, so none was compared."], "structure": {"cell": {"a": 4.602, "c": 9.407}, "sites": [["La", "1a", 0, 0, 0], ["La", "1d", "1/3", "2/3", 0.5], ["Rh", "2g", 0, 0, 0.3184], ["Pd", "2h", "1/3", "2/3", 0.1701], ["In", "2i", "2/3", "1/3", 0.2574]], "relaxed_in": "r²SCAN", "before_relaxation": {"source": "a calculated one from the Open Quantum Materials Database", "space_group": "P-6m2", "cell": {"a": 4.642, "c": 9.349}, "sites": [["La", "1a", 0, 0, 0], ["La", "1d", "1/3", "2/3", 0.5], ["Rh", "2g", 0, 0, 0.3264], ["Pd", "2h", "1/3", "2/3", 0.167], ["In", "2i", "2/3", "1/3", 0.2574]]}}, "values": {"formation_energy_eV_per_atom": -0.761, "energy_above_hull_meV_per_atom": 34, "cohesive_energy_eV_per_atom": 4.73, "band_gap_eV": 0.0, "states_at_fermi_level_per_eV_per_atom": 0.54, "unenhanced_sommerfeld_coefficient_mJ_per_K2_per_mol_of_atoms": 1.27, "density_g_per_cm3": 8.91, "volume_Å3_per_atom": 21.57, "magnetic_order": "none", "dimensions_of_bonding": 3, "is_polar": false, "nearest_neighbours_Å": {"Rh–In": 2.72, "Pd–In": 2.78, "La–Rh": 2.99, "La–Pd": 3.1}, "neighbours": {"La1": "2 Rh at 2.99 Å, 6 Pd at 3.10 Å and 6 In at 3.59 Å", "La2": "2 Pd at 3.10 Å, 6 Rh at 3.16 Å and 6 In at 3.50 Å", "Rh": "3 In at 2.72 Å, 4 La (1 at 2.99 and 3 at 3.16 Å), 3 Pd at 3.00 Å and 1 Rh at 3.42 Å", "Pd": "3 In at 2.78 Å, 3 Rh at 3.00 Å, 4 La at 3.10 Å and 1 Pd at 3.20 Å", "In": "3 Rh at 2.72 Å, 3 Pd at 2.78 Å and 6 La (3 at 3.50 and 3 at 3.59 Å) [distorted icosahedron]"}, "lowest_mixture_of_other_formulas": [{"formula": "La2Rh4In3", "space_group": "Cmce", "share_of_atoms": 0.422, "formation_energy_eV_per_atom": -0.739, "structure_is_from": "OQMD"}, {"formula": "La4Pd12In", "space_group": "Im-3m", "share_of_atoms": 0.266, "formation_energy_eV_per_atom": -0.834, "structure_is_from": "Alexandria"}, {"formula": "LaRhIn", "space_group": "Pnma", "share_of_atoms": 0.188, "formation_energy_eV_per_atom": -0.824, "structure_is_by_analogy": true}, {"formula": "LaPd2In", "space_group": "P6_3/mmc", "share_of_atoms": 0.125, "formation_energy_eV_per_atom": -0.85, "structure_is_from": "the Materials Project"}], "energy_above_that_mixture_meV_per_atom": 34}, "notes_on_the_results": {"notes": ["The formation energy is relative to double hcp La, fcc Rh, fcc Pd (ferromagnetic in r²SCAN, unlike the real metal; the moments lower that metal by about 10 meV per Pd atom) and tetragonal In.", "No lower state came from starting with parallel or opposed spins."]}, "run_times": {"relaxation_and_ground_state": ["The learned potential PET-MAD, first guess at the structure, which DFT may not use (8 atoms): 14 s on 4 vCPUs (Intel Xeon).", "r²SCAN single point, 9 runs: from 11 s (8 atoms, 256 k-points, light settings) to 38 s (16 atoms, 128 k-points, spin-polarised, light settings) on 4 vCPUs, summing to 3.3 min.", "r²SCAN single point, 2 runs (16 atoms, 128 k-points, spin-polarised, light settings): 23 to 56 s each on 16 vCPUs.", "r²SCAN relaxation (8 atoms, 256 k-points, 6 steps): 23 s on 4 vCPUs (AMD EPYC).", "r²SCAN relaxation (8 atoms, 726 k-points, 4 steps): 12 s on 16 vCPUs (AMD EPYC).", "r²SCAN single point with band energies (8 atoms, 405 k-points, bands at 114 k-points): 32 s on 4 vCPUs (Intel Xeon).", "Together these used 42 vCPU-minutes."]}}